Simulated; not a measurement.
{"formula": "Hf2Nb2Rh", "space_group": "I4/mmm", "property": "optical response and colour of a metal", "method": {"name": "r²SCAN", "program": "dft", "known_error": "In our tests on 21 metals, its reflectance near 633 nm missed the measured one by 4 percentage points in the median, but by 19 to 28 in copper, TiN and AuAl₂, and in an earlier test by 38 in VN."}, "notes": ["The spectrum is that of independent particles, without local fields or spin–orbit coupling. The free electrons' damping isn't calculated, but taken as 0.1 eV. The transitions between bands are smeared by 0.1 eV, and their lifetimes, which would smooth peaks and dips, are left out.", "A reflectance is a flat surface's at normal incidence, and the colour is that of its mirror reflection in daylight. They and ε are means over polarisations. The film is free-standing and has that mean ε, and the sunlight is AM1.5G. The sphere is far smaller than the wavelength, and a value for a range is a mean over photon energy.", "The lowest plasmon is taken as the first energy at which ε₁ rises through zero with an ε₂ under 2, or under 5 if that zero is sharp. The strongest peak of energy loss can lie far higher. Over 8 eV ε₁ often grazes zero, so the plasmon can be many eV wide, and another zero could have counted. Its energy hasn't been tested against measurement."], "structure": {"cell": {"a": 3.312, "c": 16.665}, "sites": [["Hf", "4e", 0, 0, 0.4033], ["Nb", "4e", 0, 0, 0.2049], ["Rh", "2a", 0, 0, 0]], "relaxed_in": "r²SCAN", "starting_structure": "a calculated one from the Alexandria database"}, "values": {"unscreened_plasma_energy_of_free_electrons_eV": 4.92, "least_unscreened_plasma_energy_over_polarisations_eV": 3.05, "polarisation_of_plasmon_and_onset": "across c", "lowest_plasmon_eV": 12.65, "interband_onset_eV": null, "reflectance_percent": {"450 nm": 57, "550 nm": 56, "633 nm": 56, "650 nm": 57}, "permittivity_at_633_nm": {"ε1": -0.81, "ε2": 23}, "interband_ε2": {"0.5 eV": 86, "0.75 eV": 63, "1 eV": 49, "1.25 eV": 39, "1.5 eV": 28, "2 eV": 23, "3 eV": 16, "5 eV": 13}, "plasmonic_quality_−ε1/ε2_at_633_nm": 0.04, "colour_CIELAB": {"L*": 80, "a*": 1, "b*": 0, "C*": 1}, "sunlight_absorbed_by_an_opaque_piece_percent": 36, "daylight_through_a_10_nm_film_percent": 19, "width_of_hyperbolic_range_eV": 0.0, "absorption_of_a_small_sphere_in_water_um2_per_um3": {"400 to 700 nm": 13, "700 to 1350 nm": 4.2}, "mean_interband_ε2_from_800_to_2500_nm": 50}, "ground_state": {"method": "r²SCAN", "program": "dft", "energy_above_hull_meV_per_atom": 0, "magnetic_order": "none"}, "notes_on_the_results": {"notes": ["The free electrons' plasma energy is 4.92 eV (5.6 across c and 3.1 along c). The plasmon is given for light polarised across c, where the crystal conducts best. That polarisation's ε₁ first rises through zero at 3.82 eV, but with an ε₂ of 11 that is too damped to count as a plasmon. The lowest zero that is sharp, or has little loss, is the plasmon at 12.65 eV.", "Up to 8 eV, the mean ε₂ of the transitions between bands has a local peak of 16 at 4.6 eV. For light polarised across c, the ε₂ of the transitions between bands is already over 1 at 0.3 eV, the lowest energy that is looked at, so no onset is given. A clear window, in which it stays under 1 just above the plasmon, is looked for only where the plasmon lies under 5 eV.", "At 633 nm, depending on the polarisation, it reflects 55% across c and 58% along c, a contrast of 2 points by the unrounded values.", "The absorption of a small sphere of it in water has no strong, clear peak between 0.5 and 5 eV, but rises to 40 μm² per μm³ by 5 eV. The sphere's plasmon needs ε₁ near −3.5 and a small ε₂.", "From 2.38 eV to 3.45 eV, ε₁ is negative for one polarisation and positive for another, and that is the widest of several such stretches. But to count as hyperbolic it has to be larger in size than ε₂ in both, and no such range is 0.05 eV wide. Within that stretch it comes nearest at 2.64 eV, where ε is −5.0 + 21i across c and 2.0 + 19i along c."]}, "run_times": {"this_property": ["r²SCAN single point with independent-particle optics (5 atoms, 675 k-points, 102 bands, k·p interpolation between the k-points): 54 s on 4 vCPUs (AMD EPYC)."]}}